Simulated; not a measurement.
{"material": "amorphous SiO₂/largely crystalline HfO₂ with an oxide layer of 50% Ba and 50% Sc", "family": "dipole layers between amorphous silica and largely crystalline hafnia", "design": {"dopant": "Sc", "codopant": "Ba", "share": 50}, "added_cations_1e14_per_cm2": {"Ba": 3.63, "Sc": 3.63}, "method": "Learned potentials made this structure. NEP89 quenched the two films, and PET-MAD relaxed them, and then, with every mass set to 25 u, melted the middle of the stack at 5000 K, held it at 3200 K for 4.5 ps, cooled it to 1400 K in 9 ps and then to 100 K, and relaxed it. r²SCAN at 500 eV (PAW, Γ point, dipole correction) then relaxed it for up to 12 steps, towards 0.12 eV/Å. Atoms tagged 0 stayed where the potentials put them, and those tagged 2 moved as one body. The undoped stacks' and crystalline oxides' values were calculated beforehand in the DFT code, with the same PAW files. A threshold shift is the vacuum step of a blank, which is the same stack with a layer of HfO₂, less this stack's.", "check_against_measurements": "This method missed its check: for six elements, differences between mean shifts were 0.32 V off, where 0.25 was allowed and predicting no change gives 0.44. That supports a large change's direction, and not its size. The other quantities are unchecked. No measured shift was compared for Ba. Measured with Sc alone, in other stacks: −0.05 V for a whole film of its oxide, with fixed charge taken out (Adachi et al., ECS Transactions 11(4), 157, 2007).", "limits": "There is no silicon channel, gate metal or fixed charge, and the layer was put at the interface by hand. The potentials have no explicit long-range electrostatics. PET-MAD's energies favour large dipoles more than r²SCAN's do, so it probably exaggerates differences between layers. The slab's free faces can set its gap. The melt's height is fixed by an assumed volume for each oxide, which the added thickness mostly repeats.", "note": "This is one small glass. Its step scatters from glass to glass by 0.6 to 1.2 V, depending on the layer, so only the mean of many is a prediction. A state's shares are as the DFT code divides it among the atoms, and another division would give other shares.", "zero_of_the_shifts": "The blank only adds HfO₂ to HfO₂, which should shift nothing, yet its vacuum step lies 0.26 ± 0.05 V from that of the stack with no layer, for an unknown cause. So the zero of these shifts is unsure by about that much, and those from the blank were mostly more negative than the measured ones.", "threshold_shift_of_all_cells_V": {"mean": -0.88, "standard_error": 0.081, "cells": 128, "mean_from_the_stack_with_no_layer": -0.615}, "r2SCAN": {"vacuum_step_hafnia_less_silica_eV": -0.492, "slab_gap_eV": 4.023, "highest_filled_state_shares": {"Si": 0.03, "O": 0.93, "Hf": 0.0, "Sc": 0.01, "Ba": 0.03}, "lowest_empty_state_shares": {"Si": 0.06, "O": 0.55, "Hf": 0.07, "Sc": 0.11, "Ba": 0.2}, "threshold_shift_V": -1.016, "largest_force_left_eV_per_angstrom": 0.323, "dopants": {"Ba": {"effective_coordination_number": 5.21, "oxygen_bond_angstrom": 2.718, "share_of_its_oxygens_on_Si": 0.63, "share_of_its_oxygens_on_Hf": 0.37}, "Sc": {"effective_coordination_number": 4.54, "oxygen_bond_angstrom": 2.047, "share_of_its_oxygens_on_Si": 0.39, "share_of_its_oxygens_on_Hf": 0.56}}, "Si_O_Si_bridges": 43, "oxygens_on_one_Si": 10, "O_O_bonds": 0}, "structure_from_the_learned_potentials": {"cell_angstrom": [10.5, 10.5, 29.0], "elements": "Si O O O O O O Si O Si O O Si O Si Si O O O O O O O Si O Si Si Si O Si O O Si O Si O O O Si Si O O O O O O Si Si O O O O O O Si Si O O O O O Si Si O O O O Si O Si O Si O Hf Hf O Hf Hf Hf O O Hf Hf O O Hf Hf O Hf O O O O O O O Hf O Hf Hf O O O Hf O O O O O O Hf O O Hf O O O Hf O O O Hf O O O Hf O Hf O O O O O O O Hf Hf O Hf Hf O O O O O Sc Sc O Ba O O O O Sc O O Sc Ba O Ba Ba O", "tags": "000101010101000101100110101010011100000101101001111000110010110010111110122221212221221211212122211112212211221111111222222112211121212112212111111111111111111111", "positions_angstrom": [[4.192, 7.309, 6.215], [10.113, 2.678, 6.891], [5.676, 0.878, 5.093], [5.862, 3.933, 11.026], [7.445, 2.252, 6.599], [3.414, 8.074, 12.22], [2.158, 2.069, 6.37], [6.553, 5.284, 14.1], [2.629, 6.923, 5.988], [4.492, 4.667, 10.658], [1.363, 6.406, 8.316], [2.672, 8.581, 9.805], [7.486, 5.762, 8.55], [6.693, 7.176, 8.437], [5.198, 10.013, 5.912], [8.326, 0.269, 9.787], [8.448, 8.192, 6.349], [7.856, 5.229, 10.029], [8.692, 8.036, 11.719], [10.499, 6.681, 5.948], [5.989, 3.708, 5.226], [3.705, 3.463, 9.939], [0.11, 8.208, 9.855], [3.377, 1.341, 7.166], [2.102, 0.417, 13.422], [1.363, 6.176, 6.688], [2.105, 1.896, 12.808], [5.959, 2.256, 5.976], [5.652, 6.47, 14.68], [1.162, 3.162, 7.052], [6.44, 9.789, 6.934], [8.398, 3.567, 11.974], [1.485, 7.439, 9.63], [9.57, 10.457, 10.788], [8.837, 1.728, 7.196], [5.156, 6.067, 5.856], [8.263, 9.516, 8.752], [6.666, 4.734, 7.596], [5.213, 7.354, 9.053], [2.71, 6.551, 12.243], [4.788, 8.552, 5.309], [4.349, 10.427, 11.354], [4.72, 5.907, 9.641], [4.737, 2.256, 7.076], [6.192, 9.542, 13.084], [1.644, 3.34, 8.607], [6.424, 5.077, 6.002], [5.931, 0.14, 11.94], [6.959, 0.322, 10.66], [3.56, 2.595, 13.294], [3.745, 5.306, 11.975], [8.926, 6.031, 7.866], [8.643, 1.626, 8.804], [3.774, 10.405, 6.582], [5.12, 2.326, 13.773], [7.288, 4.571, 11.431], [4.245, 7.67, 7.813], [7.83, 5.786, 5.501], [5.218, 8.41, 10.23], [1.404, 4.589, 6.365], [5.768, 3.813, 14.117], [9.925, 8.87, 11.228], [8.938, 6.659, 6.356], [8.978, 0.225, 6.584], [0.886, 2.874, 13.206], [2.813, 1.052, 8.663], [1.731, 6.397, 10.897], [2.577, 2.367, 9.627], [1.962, 1.962, 11.066], [3.848, 8.961, 10.892], [6.914, 5.692, 12.539], [8.029, 9.513, 7.142], [5.813, 7.252, 18.017], [9.481, 1.642, 23.48], [4.233, 9.475, 22.379], [0.734, 8.036, 23.903], [5.982, 1.64, 23.48], [0.698, 3.388, 18.38], [9.481, 6.891, 23.479], [4.266, 9.623, 20.199], [2.483, 8.358, 22.086], [7.731, 9.478, 22.382], [2.482, 6.888, 23.476], [4.181, 4.556, 20.272], [0.729, 5.595, 23.846], [0.732, 4.224, 22.377], [9.41, 5.832, 19.861], [7.727, 5.598, 23.852], [2.63, 0.478, 19.807], [2.168, 2.28, 19.149], [7.733, 2.79, 23.906], [0.825, 8.701, 15.576], [5.982, 3.11, 22.091], [2.524, 4.677, 18.187], [7.733, 8.039, 23.907], [4.231, 8.036, 23.905], [7.73, 4.228, 22.38], [10.072, 1.764, 18.599], [7.471, 8.483, 17.989], [6.011, 0.542, 19.785], [7.761, 1.632, 19.814], [2.482, 3.108, 22.085], [4.23, 2.787, 23.905], [4.164, 8.502, 18.235], [7.727, 0.348, 23.855], [9.47, 0.388, 21.895], [3.623, 2.521, 16.837], [5.82, 1.894, 18.145], [0.734, 2.786, 23.904], [2.478, 0.384, 21.894], [2.383, 6.01, 19.664], [9.458, 9.328, 18.17], [2.414, 7.496, 17.924], [4.1, 3.168, 18.685], [0.794, 10.026, 20.209], [0.499, 6.994, 19.455], [3.122, 10.313, 17.994], [0.732, 9.474, 22.378], [9.481, 8.362, 22.091], [5.977, 0.387, 21.895], [0.729, 0.345, 23.848], [4.232, 4.225, 22.378], [2.479, 5.634, 21.893], [7.616, 4.496, 20.275], [7.668, 9.625, 20.164], [5.982, 6.888, 23.479], [5.976, 5.637, 21.893], [5.89, 5.904, 19.683], [4.337, 1.698, 20.125], [4.123, 7.031, 19.814], [4.232, 0.345, 23.85], [0.717, 4.498, 20.208], [5.983, 8.361, 22.091], [5.855, 4.433, 18.317], [9.47, 5.638, 21.894], [7.494, 3.162, 18.503], [9.431, 0.253, 19.696], [9.482, 3.112, 22.091], [2.482, 1.638, 23.478], [0.48, 8.101, 17.46], [4.232, 5.594, 23.849], [7.828, 6.954, 19.413], [9.309, 4.44, 18.432], [9.688, 6.76, 16.9], [0.506, 8.883, 12.466], [5.781, 8.502, 14.861], [1.826, 9.004, 13.888], [0.432, 3.88, 16.398], [9.093, 7.668, 14.139], [8.048, 5.132, 14.76], [4.395, 9.104, 16.082], [5.347, 1.33, 14.996], [5.978, 1.656, 12.561], [9.201, 4.827, 16.434], [5.957, 9.852, 18.115], [8.085, 3.106, 16.622], [4.605, 0.766, 16.719], [2.76, 4.542, 15.389], [1.984, 6.569, 13.646], [0.074, 4.116, 10.945], [8.747, 2.341, 14.233], [7.418, 8.578, 15.997]]}, "structure_after_r2SCAN": {"cell_angstrom": [10.5, 10.5, 29.0], "elements": "Si O O O O O O Si O Si O O Si O Si Si O O O O O O O Si O Si Si Si O Si O O Si O Si O O O Si Si O O O O O O Si Si O O O O O O Si Si O O O O O Si Si O O O O Si O Si O Si O Hf Hf O Hf Hf Hf O O Hf Hf O O Hf Hf O Hf O O O O O O O Hf O Hf Hf O O O Hf O O O O O O Hf O O Hf O O O Hf O O O Hf O O O Hf O Hf O O O O O O O Hf Hf O Hf Hf O O O O O Sc Sc O Ba O O O O Sc O O Sc Ba O Ba Ba O", "tags": "000101010101000101100110101010011100000101101001111000110010110010111110122221212221221211212122211112212211221111111222222112211121212112212111111111111111111111", "positions_angstrom": [[4.192, 7.309, 6.215], [10.113, 2.678, 6.891], [5.676, 0.878, 5.093], [5.789, 3.94, 10.932], [7.445, 2.252, 6.599], [3.455, 8.184, 12.091], [2.158, 2.069, 6.37], [5.892, 5.547, 13.789], [2.629, 6.923, 5.988], [4.397, 4.687, 10.643], [1.363, 6.406, 8.316], [2.659, 8.67, 9.67], [7.486, 5.762, 8.55], [6.693, 7.176, 8.437], [5.198, 10.013, 5.912], [8.257, 0.296, 9.75], [8.448, 8.192, 6.349], [7.828, 5.206, 10.015], [8.673, 7.9, 11.396], [10.499, 6.681, 5.948], [5.989, 3.708, 5.226], [3.602, 3.436, 10.013], [0.115, 8.358, 9.675], [3.377, 1.341, 7.166], [1.7, 0.597, 13.452], [1.363, 6.176, 6.688], [1.853, 1.972, 12.657], [5.959, 2.256, 5.976], [4.766, 6.619, 14.154], [1.162, 3.162, 7.052], [6.44, 9.789, 6.934], [8.282, 3.839, 12.15], [1.469, 7.543, 9.542], [9.411, 10.462, 10.828], [8.837, 1.728, 7.196], [5.156, 6.067, 5.856], [8.263, 9.516, 8.752], [6.666, 4.734, 7.596], [5.213, 7.354, 9.053], [2.663, 6.72, 12.18], [4.788, 8.552, 5.309], [4.225, 10.574, 11.143], [4.661, 5.928, 9.624], [4.737, 2.256, 7.076], [6.06, 9.632, 12.793], [1.644, 3.34, 8.607], [6.424, 5.077, 6.002], [5.791, 0.311, 11.737], [6.832, 0.483, 10.484], [3.329, 2.649, 12.957], [3.578, 5.368, 11.902], [8.926, 6.031, 7.866], [8.643, 1.626, 8.804], [3.774, 10.405, 6.582], [4.854, 2.458, 13.543], [7.144, 4.673, 11.425], [4.245, 7.67, 7.813], [7.83, 5.786, 5.501], [5.208, 8.492, 10.149], [1.404, 4.589, 6.365], [5.334, 3.997, 13.849], [9.879, 8.86, 11.083], [8.938, 6.659, 6.356], [8.978, 0.225, 6.584], [0.727, 3.086, 13.014], [2.813, 1.052, 8.663], [1.673, 6.566, 10.844], [2.495, 2.346, 9.632], [1.716, 1.901, 10.96], [3.815, 9.061, 10.749], [6.496, 5.89, 12.275], [8.029, 9.513, 7.142], [4.881, 7.352, 17.45], [8.552, 1.749, 22.827], [3.304, 9.582, 21.726], [-0.194, 8.143, 23.25], [5.053, 1.747, 22.827], [-0.149, 3.472, 17.768], [8.552, 6.998, 22.826], [3.34, 9.726, 19.586], [1.554, 8.466, 21.433], [6.802, 9.585, 21.729], [1.554, 6.995, 22.823], [3.277, 4.64, 19.626], [-0.2, 5.703, 23.192], [-0.197, 4.332, 21.724], [8.554, 5.965, 19.19], [6.798, 5.705, 23.199], [1.696, 0.564, 19.164], [1.285, 2.379, 18.581], [6.804, 2.897, 23.253], [0.051, 8.903, 15.332], [5.054, 3.218, 21.437], [1.647, 4.742, 17.572], [6.804, 8.147, 23.253], [3.303, 8.144, 23.252], [6.802, 4.335, 21.727], [9.283, 1.788, 17.893], [6.532, 8.612, 17.492], [5.111, 0.682, 19.138], [6.893, 1.752, 19.098], [1.553, 3.215, 21.432], [3.301, 2.894, 23.251], [3.266, 8.548, 17.818], [6.798, 0.456, 23.201], [8.541, 0.496, 21.242], [2.677, 2.498, 16.259], [4.913, 2.013, 17.537], [-0.194, 2.894, 23.251], [1.549, 0.491, 21.241], [1.52, 6.068, 19.091], [8.484, 9.475, 17.584], [1.565, 7.514, 17.447], [3.209, 3.228, 18.07], [-0.122, 10.07, 19.514], [-0.32, 7.157, 19.11], [2.13, 10.282, 17.387], [-0.196, 9.582, 21.725], [8.552, 8.47, 21.438], [5.048, 0.495, 21.241], [-0.2, 0.453, 23.194], [3.303, 4.333, 21.724], [1.55, 5.741, 21.24], [6.671, 4.598, 19.597], [6.711, 9.752, 19.503], [5.054, 6.995, 22.826], [5.047, 5.744, 21.24], [5.012, 5.963, 19.063], [3.423, 1.771, 19.5], [3.257, 7.125, 19.331], [3.304, 0.452, 23.197], [-0.17, 4.6, 19.563], [5.054, 8.468, 21.438], [4.921, 4.553, 17.623], [8.541, 5.745, 21.24], [6.567, 3.291, 17.794], [8.519, 0.399, 19.051], [8.553, 3.22, 21.438], [1.553, 1.746, 22.824], [-0.339, 8.292, 17.193], [3.303, 5.702, 23.196], [6.918, 7.06, 18.845], [8.45, 4.463, 17.868], [8.98, 6.834, 16.704], [0.386, 8.924, 12.338], [4.998, 8.63, 14.282], [1.506, 9.108, 13.99], [-0.38, 3.925, 15.776], [8.437, 8.034, 13.82], [7.239, 5.775, 14.619], [3.35, 9.268, 15.196], [4.902, 1.416, 14.733], [5.825, 1.784, 12.419], [8.426, 4.978, 15.913], [4.941, 9.946, 17.485], [7.304, 3.263, 15.975], [3.653, 0.775, 16.082], [2.142, 4.62, 14.905], [1.829, 6.808, 13.517], [-0.066, 4.366, 10.859], [8.909, 2.143, 14.125], [6.526, 8.691, 15.528]]}, "run_times": ["melt and quench of 2 cells with the learned potential PET-MAD, 64 runs (162 atoms): 1,989 to 7,762 s each on 4 vCPUs (AMD EPYC, Intel Xeon).", "r²SCAN relaxation, 128 runs (162 atoms): 109 to 644 s each on 16 vCPUs (AMD EPYC, Intel Xeon).", "HSE06 single point, 4 runs (162 atoms): 524 to 730 s each on 16 vCPUs (AMD EPYC)."]}